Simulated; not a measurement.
{"formula": "K3Cd2ZnF9", "space_group": "P-3m1", "property": "orbital make-up of the electronic states", "method": {"name": "r²SCAN, with Löwdin's projections of the states", "program": "our DFT code", "known_error": "In our tests on 61 crystals, our DFT code and VASP agreed within 0.05 eV on a centre and 1 point on a share nine times in ten, but another choice of orbitals often changes a share by 10 to 60% of itself, and typically moves a centre by 0.1 eV, or by 0.3 for an early metal's d and 0.7 for a metal's p."}, "notes": ["Our DFT code projects the states on free atoms' orbitals, made orthogonal by Löwdin's method, and our own script averages over energy, so counts and shares are approximate.", "A shell's centre is the mean energy of the middle 80% of its filled states, over all its element's atoms, and its marks are the means around their 10% and 90% points. Its count includes its share of the bonds, so a formally empty shell has one too.", "What a shell has below the lowest energy that is counted, as in the 2s bands of N, O and F, is left out, so its count can be short.", "In our tests against measurement (in arXiv:1505.05245 and arXiv:2007.11150), r²SCAN put the d states of Zn and Cd 1.6 to 3.2 eV too high.", "Energies are from the valence-band top, and states are counted down to −12 eV, or −17 for K 3p, Cd 4d and Zn 3d. A shell may have gaps between its marks, so its centre is a mean and needn't be a level. Weight in a distant band can pull a mark far out, and the centre too.", "The shares of the highest filled and the lowest empty state are means over any states that are degenerate with them. Those within 0.3 eV can differ, since a flatter band nearby can outweigh that state.", "The remaining notes are on the crystal's structure and ground state.", "The gap of a halide in r²SCAN is typically 25 to 35% too narrow, by our tests."], "caution": "Some of these results are doubtful; see the notes after them.", "structure": {"cell": {"a": 6.029, "c": 7.404}, "sites": [["K", "1a", 0, 0, 0], ["K", "2d", "1/3", "2/3", 0.3328], ["Cd", "2d", "1/3", "2/3", 0.8209], ["Zn", "1b", 0, 0, 0.5], ["F", "3e", 0.5, 0, 0], ["F", "6i", 0.1585, 0.8415, 0.6558]], "relaxed_in": "r²SCAN", "starting_structure": "a calculated one from the Alexandria database"}, "values": {"filled_shells": {"K 3p": {"electrons_per_atom": 6.0, "centre_eV": -11.3, "lower_mark_eV": -11.4, "upper_mark_eV": -11.3}, "Cd 4d": {"electrons_per_atom": 9.9, "centre_eV": -5.46, "lower_mark_eV": -6.4, "upper_mark_eV": -2.5}, "Zn 3d": {"electrons_per_atom": 10.0, "centre_eV": -2.98, "lower_mark_eV": -4.4, "upper_mark_eV": -1.0}, "F 2p": {"electrons_per_atom": 5.8, "centre_eV": -2.45, "lower_mark_eV": -4.8, "upper_mark_eV": -1.4}}, "shares_within_0.3_eV_of_the_valence_band_top_percent": {"F 2p": 63, "Zn 3d": 24, "Cd 4d": 13, "the rest": 1}, "shares_within_0.3_eV_of_the_conduction_band_bottom_percent": {"F 2p": 2, "the rest": 98}, "shares_of_the_highest_filled_state_percent": {"F 2p": 64, "Zn 3d": 21, "Cd 4d": 14}, "shares_of_the_lowest_empty_state_percent": {"the rest": 100}}, "ground_state": {"method": "r²SCAN", "program": "our DFT code", "energy_above_hull_meV_per_atom": 18, "magnetic_order": "none"}, "notes_on_the_results": {"notes": ["The highest energy at which K 3p holds most of the states is −11.20 eV, and the next band begins 4.50 eV above that.", "The rest of the states lies in shells that aren't named, such as most elements' outer s, or in no orbital, as between the atoms. At the conduction-band bottom it is so large that the named shells are a poor description. Most metals' empty p shells aren't projected on, so their neighbours' counts and shares take in part of that weight."]}, "run_times": {"this_property": ["Our DFT code, r²SCAN single point with density of states (15 atoms, 100 k-points, 968-point k-mesh for the density of states): 13 s on 16 vCPUs (AMD EPYC)."]}}